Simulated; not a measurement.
{"reaction": "[Li(OEt)]2 → 2 Li(OEt)", "what": "Splitting the dimer of ethoxolithium, in the gas", "ligands": {"OEt": "ethoxo"}, "about": "Each species is calculated as one uncharged molecule in vacuum, in its lowest form found, whatever its form in a real solid, liquid or vapour. Molecules are chosen to fill series, and some have never been made.", "series": ["Splitting the dimer of M(OEt), in the gas", "Splitting the dimer of LiZ, in the gas"], "method": {"program": "The DFT code, in Gaussian basis sets, with all electrons and scalar relativity (X2C).", "structures": "Shapes, conformers and spins were searched with the learned potential OrbMol-v2. The lowest few of each spin were then relaxed in PBE0-D3(BJ), which also gave the harmonic vibrations. That used x2c-TZVPPall on C and H, and the energies' basis on other atoms.", "energies": "Single points on those structures, each with a search for lower electronic states, in x2c-TZVPPall (quadruple zeta from K on) with added diffuse functions, and with no counterpoise correction. Open shells are unrestricted, and so is a singlet where that lowers it. Each species has the spin that is lowest in ωB97M-V, which is the main method. ωB97M(2) is a double hybrid.", "CCSD(T)": "On restricted Hartree–Fock orbitals, in x2c-TZVPPall, plus MP2's change on going to x2c-QZVPPall with added diffuse functions. Hf to Hg instead have cc-pwCVTZ-PP and cc-pwCVQZ-PP, with core potentials. The valence is correlated, with any shells just under it, and the rest is frozen. It isn't extrapolated to a complete basis.", "thermal_terms": "An ideal gas at 1 bar, of rigid rotors with PBE0-D3(BJ)'s unscaled harmonic vibrations. The entropy of modes under about 100 cm⁻¹ is damped by Grimme's formula. Only one conformer counts, so entropies and free energies of floppy molecules are rough. All the methods share these terms, and the spin–orbit shift.", "charges_and_bond_orders": "Intrinsic charges and spin populations come from the DFT code's own form of intrinsic atomic orbitals, and bond orders are Wiberg–Mayer indices in similar orbitals.", "spin_orbit_coupling": "Only degenerate radicals' first-order lowering is counted, from their PBE0 orbitals, or for a free atom from the DFT code's built-in PBE atom."}, "check_against_measurements": "This reaction counts as unchecked, as the check had too few cases like it. On 20 measured enthalpies of splitting dimers (halides of Li, Na, K, Al, Ga, In, Sn and Fe, and Al2Me6), ωB97M-V is off by a mean of 5 kJ/mol (3.1%), and passes the marks that were set beforehand.", "check_of_the_search": "Of 139 random reactions that were searched again, with 2.5 times the effort and other random starts, 0 of 263 species and 2 of 32 saddles came out over 4 kJ/mol lower. The largest fall in a barrier was 41 kJ/mol (13%). The reaction enthalpies moved by a mean of 0.1 kJ/mol (0.04%). That leaves out 1 whose repeat hadn't ended.", "products_less_reactants": {"enthalpy_at_298_K_kJ_per_mol": {"ωB97M-V": 236.2, "PBE0-D3(BJ)": 241.4, "r²SCAN-D4": 236.7, "ωB97M(2)": 236.8, "CCSD(T)": 241.1}, "agreement": "The 5 values agree on its sign. They span 5 kJ/mol, or 2% of ωB97M-V's.", "its_parts_kJ_per_mol": {"ωB97M-V electronic energy": 242.4, "spin–orbit shift": 0.0, "PBE0-D3(BJ) zero-point energy": -6.5, "heating to 298 K": 0.3}, "PBE0-D3(BJ)_entropy_at_298_K_J_per_mol_K": 167, "ωB97M-V_Gibbs_energy_at_1_bar_kJ_per_mol": {"298 K": 186, "500 K": 149, "700 K": 112}, "D3(BJ)_dispersion's_part_of_PBE0's_value_kJ_per_mol": 9.1}, "ceilings_on_the_rate": {"method": "A rough ceiling, as no path was searched: the equilibrium constant, times the rate at which the two products would rejoin if every collision of hard spheres 5 Å across did so, and at most kT/h. A barrier to rejoining, a change of spin or the need to line up makes the real rate lower, perhaps by powers of ten. It's the forward rate alone, in the high-pressure limit, so a small molecule at a reactor's pressure can be far slower, and a surface far faster. The rates aren't checked against measurements, and an error of 10 kJ/mol changes one 8-fold at 300 °C. The methods share their entropies, whose error can be tenfold too, and isn't in the spread.", "200 °C": {"log10_of_the_rate_per_s": {"ωB97M-V": -7.5, "PBE0-D3(BJ)": -8.0, "r²SCAN-D4": -7.5, "ωB97M(2)": -7.5, "CCSD(T)": -8.0}, "spread_across_methods_in_powers_of_ten": 0.6, "in_ωB97M-V": {"set_by": "the products' parting", "ΔH_kJ_per_mol": 234, "log10_of_the_prefactor_of_exp(−ΔH/RT)_per_s": 18.4}}, "300 °C": {"log10_of_the_rate_per_s": {"ωB97M-V": -2.8, "PBE0-D3(BJ)": -3.3, "r²SCAN-D4": -2.9, "ωB97M(2)": -2.9, "CCSD(T)": -3.3}, "spread_across_methods_in_powers_of_ten": 0.5, "in_ωB97M-V": {"set_by": "the products' parting", "ΔH_kJ_per_mol": 232, "log10_of_the_prefactor_of_exp(−ΔH/RT)_per_s": 18.3}}, "400 °C": {"log10_of_the_rate_per_s": {"ωB97M-V": 0.4, "PBE0-D3(BJ)": 0.0, "r²SCAN-D4": 0.4, "ωB97M(2)": 0.3, "CCSD(T)": 0.0}, "spread_across_methods_in_powers_of_ten": 0.4, "in_ωB97M-V": {"set_by": "the products' parting", "ΔH_kJ_per_mol": 231, "log10_of_the_prefactor_of_exp(−ΔH/RT)_per_s": 18.3}}}, "species": [{"species": "[Li(OEt)]2", "name": "ethoxolithium dimer", "formula": "C4H10Li2O2", "spin": "singlet", "starts_relaxed": {"by the learned potential": 56, "by DFT, until clearly higher": 3}, "in_PBE0-D3(BJ)": {"bonds_to_the_centre": [{"ligand": "OEt", "count": 2, "binds": "bridging", "distances_Å": {"Li–O": [1.768, 1.778]}, "sum_of_those_bonds'_orders": 0.3, "ligand's_intrinsic_charge_e": -0.88}], "angles_degrees": {"O–Li–O": [102]}, "distance_between_the_centres_Å": 2.239, "bond_order_between_the_centres": 0.0, "centre's_charge_e": {"intrinsic": 0.88, "Bader": 0.9}, "dipole_moment_D": 0.35, "highest_filled_level_eV": -6.13, "orbital_gap_eV": 5.67, "zero_point_energy_kJ_per_mol": 373.5, "entropy_at_298_K_J_per_mol_K": 418, "strongest_harmonic_infrared_bands_[cm⁻¹,km/mol]": [[570, 200], [649, 232], [1207, 580], [2925, 304], [2935, 150]], "atoms_Å": "Li 0.000 0.000 0.000; C -0.526 -0.910 -4.043; C -1.067 -0.960 -2.624; O -0.206 -0.386 -1.713; H 0.425 -1.446 -4.108; H -1.218 -1.366 -4.757; H -0.359 0.126 -4.351; H -2.051 -0.460 -2.615; H -1.269 -2.016 -2.372; Li 1.377 0.423 -1.714; C 3.722 1.896 0.059; C 2.510 1.400 0.830; O 1.574 0.805 0.010; H 3.422 2.637 -0.688; H 4.459 2.363 0.719; H 4.212 1.065 -0.457; H 2.862 0.700 1.608; H 2.078 2.256 1.376"}}, {"species": "Li(OEt)", "name": "ethoxolithium", "formula": "C2H5LiO", "spin": "singlet", "starts_relaxed": {"by the learned potential": 24, "by DFT, until clearly higher": 1}, "in_PBE0-D3(BJ)": {"bonds_to_the_centre": [{"ligand": "OEt", "count": 1, "distances_Å": {"Li–O": 1.583}, "bond_order": 0.26, "relaxed_force_constant_N_per_m": 260, "ligand's_intrinsic_charge_e": -0.93}], "centre's_charge_e": {"intrinsic": 0.93, "Bader": 0.91}, "dipole_moment_D": 5.37, "highest_filled_level_eV": -5.7, "orbital_gap_eV": 4.68, "zero_point_energy_kJ_per_mol": 183.5, "entropy_at_298_K_J_per_mol_K": 293, "strongest_harmonic_infrared_bands_[cm⁻¹,km/mol]": [[128, 79], [157, 78], [1286, 376], [2909, 252], [3103, 106]], "atoms_Å": "Li 0.000 0.000 0.000; C 0.155 -3.770 0.175; C 1.210 -2.688 -0.013; O 0.678 -1.430 -0.013; H 0.600 -4.770 0.174; H -0.584 -3.721 -0.629; H -0.368 -3.627 1.124; H 1.965 -2.805 0.787; H 1.749 -2.897 -0.956"}}], "notes_on_the_results": {"remarks": ["The dimer is bridged by 2 OEt."]}, "run_times": ["search over shapes, conformers and spins, with the learned potential OrbMol-v2, 2 runs (9 to 18 atoms): 30 to 137 s each on 4 vCPUs (AMD EPYC).", "PBE0-D3(BJ) relaxations and vibrations, in the DFT code (18 atoms): 217 s on 8 vCPUs (AMD EPYC).", "single points in four functionals, with PBE0's charges and bond orders, in the DFT code (18 atoms): 104 s on 8 vCPUs (AMD EPYC).", "PBE0-D3(BJ) relaxations and vibrations, in the DFT code (9 atoms): 49 s on 4 vCPUs (AMD EPYC).", "single points in four functionals, with PBE0's charges and bond orders, in the DFT code (9 atoms): 43 s on 4 vCPUs (AMD EPYC).", "CCSD(T) in a triple-zeta basis, and MP2 in a quadruple-zeta one, in the DFT code (18 atoms): 180 s on 16 vCPUs (AMD EPYC).", "CCSD(T) in a triple-zeta basis, and MP2 in a quadruple-zeta one, in the DFT code (9 atoms): 18 s on 8 vCPUs (AMD EPYC)."]}